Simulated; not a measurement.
{"formula": "Pd3AgTe", "space_group": "P2_1/m", "property": "plasma frequency and Fermi velocity", "method": {"name": "r²SCAN", "program": "The DFT code and BoltzTraP2 26.3.1", "known_error": "In our tests on 28 metals, its plasma frequencies missed the measured ones by 13% in the median and were mostly too high, most of all in the magnets Fe and FeSn, at 1.7 and 2.6 times the measured."}, "notes": ["BoltzTraP2 interpolated the bands from 885 irreducible k-points. The sums over the Fermi surface are at 300 K, without spin–orbit coupling. The plasma frequency is Drude's, unscreened. All electrons are taken to have one mean free path λ, which isn't calculated. Correlations that make electrons heavier are left out."], "structure": {"cell": {"a": 4.917, "b": 4.782, "c": 7.571, "beta": 105.32}, "sites": [["Pd", "2e", -0.007, 0.25, 0.3917], ["Pd", "2e", 0.5914, 0.25, 0.6044], ["Pd", "2e", 0.8307, 0.25, 0.003], ["Ag", "2e", 0.4079, 0.25, 0.2026], ["Te", "2e", 0.1575, 0.25, 0.7676]], "relaxed_in": "r²SCAN", "starting_structure": "a calculated one from the Alexandria database"}, "values": {"plasma_frequency_eV": 3.97, "rms_fermi_velocity_1e5_m_per_s": 5.38, "resistivity_times_mean_free_path_1e-16_ohm_m2": 18.0, "lowest_plasma_frequency_eV": 2.64, "highest_plasma_frequency_eV": 4.83, "resistivity_times_mean_free_path_along_best_axis_1e-16_ohm_m2": 12.5, "resistivity_times_mean_free_path_along_worst_axis_1e-16_ohm_m2": 36.9}, "ground_state": {"method": "r²SCAN", "program": "dft", "energy_above_hull_meV_per_atom": 34, "magnetic_order": "none"}, "notes_on_the_results": {"notes": ["The plasma frequency is 4.83 eV along b, 4.13 at 7° from a and 2.64 at 7° from the normal to the ab plane, with a root mean square of 3.97. On their own k-mesh, these sums have 0.36 states per eV and atom at the Fermi level.", "The resistivity times λ is 12.5 × 10⁻¹⁶ Ω m² along b, 16.8 at 7° from a and 36.9 at 7° from the normal to the ab plane, with a harmonic mean of 18.0."]}, "run_times": {"this_property": ["r²SCAN single point with band energies, 5 runs (10 atoms, 270 k-points): from 13 s (bands at 128 k-points) to 33 s (bands at 885 k-points) on 16 vCPUs (AMD EPYC), summing to 1.8 min.", "BoltzTraP2, band interpolation and Boltzmann transport, 3 runs (10 atoms, 6 bands): from 3 s (128 irreducible k-points) to 6 s (885 irreducible k-points) on 4 vCPUs (Intel Xeon), summing to 13 s.", "Together these used 29 vCPU-minutes."]}}